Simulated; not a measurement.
{"formula": "AgIn3P2Se2", "space_group": "P-4m2", "property": "surface energy and band edges", "of": {"face": "(0 0 1)", "termination": "half a plane of Ag, with Se at 1.60 Å beneath it as cut"}, "method": {"name": "r²SCAN+rVV10 on a slab, with HSE06 for the band edges that are marked so", "program": "dft", "known_error": "In our tests on ten faces, ionisation energies were on average 0.4 eV off in HSE06 and 0.8 in r²SCAN, and up to 1.1 and 1.7 too low (MgO), and seven faces' affinities 0.3 and 0.4 eV off on average, and up to 0.9 and 1.2; the surface energy is untested."}, "notes": ["Those differ slightly, which adds to the error of any difference between the runs, and can by itself fail a check.", "The cut leaves half of one plane on each side, and a face that ends in a whole plane can have very different values.", "The cut breaks 11.5 Ag–Se (2.63 Å) bonds per nm², for the two new faces together.", "The slab is bare and stoichiometric. A learned potential (PET-OMat) chose its cut and starting positions, from which r²SCAN+rVV10 relaxed it, with its middle held. A reconstruction may have been missed.", "The remaining notes are on the crystal's structure and ground state.", "r²SCAN+rVV10 puts Cu's and Ag's filled d levels too high, so such a compound's gap is typically 0.6 to 1.1 eV too narrow, and can close."], "caution": "Some of these results are doubtful; see the notes after them.", "values": {"surface_energy_J_per_m2": 0.33, "ionisation_energy_eV": 5.21, "electron_affinity_eV": 4.78, "ionisation_energy_hse06_eV": 5.5, "electron_affinity_hse06_eV": 4.56, "gap_at_face_eV": 0.44, "tensile_surface_stress_averaged_over_directions_N_per_m": 0.1, "outer_atoms_move_out_from_slab_middle_A": {"Ag": -1.32}}, "structure": {"cell": {"a": 4.175, "c": 12.172}, "sites": [["Ag", "1a", 0, 0, 0], ["In", "1d", 0, 0, 0.5], ["In", "2f", 0.5, 0.5, 0.2597], ["P", "2g", 0, 0.5, 0.3795], ["Se", "2g", 0, 0.5, 0.8686]], "relaxed_in": "r²SCAN+rVV10", "starting_structure": "a calculated one, made by putting other elements into a structure from the Materials Project or the Crystallography Open Database and relaxing it with the learned potential PET-OMat", "slab": {"atoms": 32, "thickness_A": 24.3, "surface_cell": {"a": 5.9, "b": 5.9, "gamma": 90.0}}}, "ground_state": {"method": "r²SCAN+rVV10", "program": "dft", "energy_above_hull_meV_per_atom": 12, "magnetic_order": "none"}, "notes_on_the_results": {"notes": ["Relaxing moves Ag atoms by up to 1.3 Å, so the values are of a face that has rearranged, and may no longer end as it was cut."]}, "run_times": {"this_property": ["The learned potential PET-OMat, first guess at the structure, which DFT may not use (8 atoms): 6 s on 4 vCPUs (Intel Xeon).", "The learned potential PET-OMat, screening and relaxations of candidate slabs, 2 runs (at most 128 atoms): 34 s (1 face) and 3.3 min (14 faces) on 16 vCPUs (Intel Xeon).", "r²SCAN+rVV10 relaxation in a fixed cell, 4 runs (cell with vacuum): from 13 s (16 atoms, 16 k-points, 5 steps) to 2.1 min (64 atoms, 8 k-points, 6 steps) on 16 vCPUs (AMD EPYC), summing to 3.8 min.", "r²SCAN+rVV10 single point, 4 runs: from 17 s (16 atoms, 9 k-points, cell with vacuum) to 35 s (8 atoms, 160 k-points) on 4 vCPUs (AMD EPYC), summing to 98 s.", "r²SCAN+rVV10 single point, 4 runs (cell with vacuum): from 16 s (32 atoms, 25 k-points) to 77 s (64 atoms, 10 k-points) on 16 vCPUs (AMD EPYC), summing to 2.6 min.", "r²SCAN+rVV10 single point with band energies, 2 runs (cell with vacuum): 29 s (32 atoms, 25 k-points, bands at 17 k-points) and 2.8 min (64 atoms, 10 k-points, bands at 18 k-points) on 16 vCPUs (AMD EPYC).", "r²SCAN+rVV10 single point with band energies (8 atoms, 147 k-points, bands at 1 k-point): 14 s on 4 vCPUs (AMD EPYC).", "HSE06 single point (8 atoms, 147 k-points): 34 s on 16 vCPUs (AMD EPYC).", "HSE06 single point, 3 runs: from 56 s (8 atoms, 147 k-points) to 36 min (40 atoms, 3 k-points, cell with vacuum) on 16 vCPUs (AMD EPYC), summing to 38 min.", "Together these used 14 vCPU-hours.", "These runs were for 2 cuts of its faces together."]}}